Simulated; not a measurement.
{"formula": "BaCaAg2Bi2", "space_group": "P-3m1", "property": "plasma frequency and Fermi velocity", "method": {"name": "r²SCAN+rVV10", "program": "The DFT code and BoltzTraP2 26.3.1", "known_error": "In our tests on 28 metals, its plasma frequencies missed the measured ones by 13% in the median and were mostly too high, most of all in the magnets Fe and FeSn, at 1.7 and 2.6 times the measured."}, "caution": "Some of these results are doubtful; see the notes after them.", "structure": {"cell": {"a": 4.893, "c": 8.452}, "sites": [["Ba", "1a", 0, 0, 0], ["Ca", "1b", 0, 0, 0.5], ["Ag", "2d", "1/3", "2/3", 0.316], ["Bi", "2d", "1/3", "2/3", 0.736]], "relaxed_in": "r²SCAN+rVV10", "starting_structure": "a calculated one from the Alexandria database"}, "values": {"plasma_frequency_eV": null, "rms_fermi_velocity_1e5_m_per_s": null, "resistivity_times_mean_free_path_1e-16_ohm_m2": null}, "ground_state": {"method": "r²SCAN+rVV10", "program": "dft", "energy_above_hull_meV_per_atom": 2, "magnetic_order": "none"}, "notes_on_the_results": {"notes": ["BoltzTraP2 interpolated the bands from 16135 irreducible k-points. The sums over the Fermi surface are at 300 K, without spin–orbit coupling. The plasma frequency is Drude's, unscreened. All electrons are taken to have one mean free path λ, which isn't calculated. Correlations that make electrons heavier are left out. The figures below failed a check, so they are only a guide, and aren't given as values.", "The plasma frequency is 0.53 eV in the ab plane and 0.21 along c, with a root mean square of 0.45. The root-mean-square velocity is 4.03 × 10⁵ m/s. On their own k-mesh, these sums have 0.014 states per eV and atom at the Fermi level.", "The resistivity times λ is 794 × 10⁻¹⁶ Ω m² in the ab plane and 3700 along c, with a harmonic mean of 1100. A product of over 999 isn't given as a value, since it is only rough, and the k-mesh's noise can make it far too low.", "With under 0.02 states per eV and atom at the Fermi level the sums are unsure, since the k-meshes may miss or misjudge such small pockets of carriers.", "The remaining notes are on the crystal's structure and ground state.", "The ground state's bands, in r²SCAN+rVV10, touch or overlap only slightly, and that functional can close a real gap.", "Spin–orbit coupling takes the ground state's density of states at the Fermi level from 0.02 to 0.04 per eV per atom."]}, "run_times": {"this_property": ["r²SCAN+rVV10 single point with band energies (6 atoms, 320 k-points, bands at 54 k-points): 14 s on 4 vCPUs (AMD EPYC).", "r²SCAN+rVV10 single point with band energies, 23 runs (6 atoms, 320 k-points): from 7 s (bands at 161 k-points) to 37 s (bands at 2,017 k-points) on 16 vCPUs (AMD EPYC), summing to 8.1 min.", "BoltzTraP2, band interpolation and Boltzmann transport, 5 runs (6 atoms, 5 bands): from 4 s (54 irreducible k-points) to 53 s (2,555 irreducible k-points) on 4 vCPUs (AMD EPYC), summing to 76 s.", "BoltzTraP2, band interpolation and Boltzmann transport, 2 runs (6 atoms, 5 bands): 4.0 min (7,686 irreducible k-points) and 25 min (16,135 irreducible k-points) on 32 vCPUs.", "Together these used 18 vCPU-hours."]}}